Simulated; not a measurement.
{"series": "AlN with 4 Ca on cation sites and 4 X on cation sites, in a cell of 48 formula units, as a film at -2% strain", "what_changes": "the element X", "about": "These values are gathered from the members' own records, and the series may have further members that aren't given here. A pair of members is compared in the methods that have both. The methods disagree on it if two put it in opposite orders, each by more than any stated margin, and it's otherwise too close to tell if one is within that margin. Signs are counted likewise. A percentage is null where the mean size is within the margin. Agreement between methods doesn't show that they're right.", "quantities": [{"quantity": "the wurtzite phase's gap, in eV", "methods_and_checks": ["DFT, from structures that the learned potential PET-MAD proposed. Each semilocal functional has its own relaxations, and any other method is a single point on those of r²SCAN+rVV10. A film is a bulk cell, strained from its own composition's stress-free wurtzite phase. The gap counts a defect's level. The nearest checks against measurements follow. The HSE06 gap, against AlScN, AlBN, AlYN and ZnMgO films: 12% off on 13 values (mark 10%); the changes are 39% off; 7 of 8 go the right way. This missed our marks."], "members": [{"member": "Ti", "r²SCAN+rVV10": 1.98, "r²SCAN": 1.98, "PBEsol": 1.71, "LDA": 1.7, "HSE06": 2.93}, {"member": "Zr", "r²SCAN+rVV10": 2.63, "r²SCAN": 2.64, "PBEsol": 2.25, "LDA": 2.24, "HSE06": 3.44}, {"member": "Hf", "r²SCAN+rVV10": 2.84, "r²SCAN": 2.86, "PBEsol": 2.43, "LDA": 2.41, "HSE06": 3.65}, {"member": "Si", "r²SCAN+rVV10": 3.74, "r²SCAN": 3.75, "PBEsol": 3.09, "LDA": 3.31, "HSE06": 4.54}], "agreement": {"margin": 0.03, "all methods": {"on_each_member's_sign": {"agree": 4, "disagree": 0}, "on_each_pair's_order": {"agree": 6, "disagree": 0}}, "r²SCAN against r²SCAN+rVV10": {"on_each_member's_sign": {"agree": 4, "disagree": 0}, "on_each_pair's_order": {"agree": 6, "disagree": 0}, "mean_difference": 0.01, "mean_absolute_difference_as_percent_of_the_mean_size": 0.4, "mean_absolute_difference_in_changes_between_members_as_percent_of_their_mean_size": 1.1}, "PBEsol against r²SCAN+rVV10": {"on_each_member's_sign": {"agree": 4, "disagree": 0}, "on_each_pair's_order": {"agree": 6, "disagree": 0}, "mean_difference": -0.427, "mean_absolute_difference_as_percent_of_the_mean_size": 15.3, "mean_absolute_difference_in_changes_between_members_as_percent_of_their_mean_size": 21.3}, "LDA against r²SCAN+rVV10": {"on_each_member's_sign": {"agree": 4, "disagree": 0}, "on_each_pair's_order": {"agree": 6, "disagree": 0}, "mean_difference": -0.382, "mean_absolute_difference_as_percent_of_the_mean_size": 13.7, "mean_absolute_difference_in_changes_between_members_as_percent_of_their_mean_size": 8.9}, "HSE06 against r²SCAN+rVV10": {"on_each_member's_sign": {"agree": 4, "disagree": 0}, "on_each_pair's_order": {"agree": 6, "disagree": 0}, "mean_difference": 0.843, "mean_absolute_difference_as_percent_of_the_mean_size": 30.1, "mean_absolute_difference_in_changes_between_members_as_percent_of_their_mean_size": 8.2}}}, {"quantity": "the barrier to uniform reversal by the layered hexagonal structure, in meV per formula unit", "methods_and_checks": ["DFT, from structures that the learned potential PET-MAD proposed. Each semilocal functional has its own relaxations, and any other method is a single point on those of r²SCAN+rVV10. A film is a bulk cell, strained from its own composition's stress-free wurtzite phase. A barrier is its top over the starting state, so it leaves out the larger climb from any lower structure on the way. Barriers have no measured values. The nearest checks against measurements follow, for r²SCAN+rVV10. The steepest slope of a uniform reversal's energy against its polarisation, in stress-free cells, against alloy films' coercive fields: 4.0 times as large on 9 values (mark 50%). This missed our marks. In clamped AlScN it's 6 times. Films switch by nuclei and moving walls. That slope's relative changes, against those of coercive fields: the changes are 39% off; 12 of 14 go the right way. This met our marks."], "members": [{"member": "Ti", "r²SCAN+rVV10": 525.8, "r²SCAN": 528.4, "PBEsol": 477.6, "LDA": 486.5, "HSE06": 520.4}, {"member": "Zr", "r²SCAN+rVV10": 507.7, "r²SCAN": 508.1, "PBEsol": 465.0, "LDA": 474.8, "HSE06": 500.2}, {"member": "Hf", "r²SCAN+rVV10": 513.6, "r²SCAN": 514.4, "PBEsol": 470.3, "LDA": 480.7, "HSE06": 509.2}, {"member": "Si", "r²SCAN+rVV10": 630.7, "r²SCAN": 629.9, "PBEsol": 582.6, "LDA": 597.6, "HSE06": 625.9}], "agreement": {"margin": 2.0, "all methods": {"on_each_member's_sign": {"agree": 4, "disagree": 0}, "on_each_pair's_order": {"agree": 6, "disagree": 0}}, "r²SCAN against r²SCAN+rVV10": {"on_each_member's_sign": {"agree": 4, "disagree": 0}, "on_each_pair's_order": {"agree": 6, "disagree": 0}, "mean_difference": 0.75, "mean_absolute_difference_as_percent_of_the_mean_size": 0.2, "mean_absolute_difference_in_changes_between_members_as_percent_of_their_mean_size": 2.8}, "PBEsol against r²SCAN+rVV10": {"on_each_member's_sign": {"agree": 4, "disagree": 0}, "on_each_pair's_order": {"agree": 6, "disagree": 0}, "mean_difference": -45.6, "mean_absolute_difference_as_percent_of_the_mean_size": 8.4, "mean_absolute_difference_in_changes_between_members_as_percent_of_their_mean_size": 5.6}, "LDA against r²SCAN+rVV10": {"on_each_member's_sign": {"agree": 4, "disagree": 0}, "on_each_pair's_order": {"agree": 6, "disagree": 0}, "mean_difference": -34.5, "mean_absolute_difference_as_percent_of_the_mean_size": 6.3, "mean_absolute_difference_in_changes_between_members_as_percent_of_their_mean_size": 5.1}, "HSE06 against r²SCAN+rVV10": {"on_each_member's_sign": {"agree": 4, "disagree": 0}, "on_each_pair's_order": {"agree": 6, "disagree": 0}, "mean_difference": -5.53, "mean_absolute_difference_as_percent_of_the_mean_size": 1.0, "mean_absolute_difference_in_changes_between_members_as_percent_of_their_mean_size": 2.6}}}, {"quantity": "the barrier on the lowest free path found, in meV per formula unit", "methods_and_checks": ["DFT, from structures that the learned potential PET-MAD proposed. Each semilocal functional has its own relaxations, and any other method is a single point on those of r²SCAN+rVV10. A film is a bulk cell, strained from its own composition's stress-free wurtzite phase. A barrier is its top over the starting state, so it leaves out the larger climb from any lower structure on the way. On a free path the rows of atoms needn't reverse in step, so its barrier depends on the cell's size. The main method is r²SCAN+rVV10. The other methods have only the saddle that is highest in the main one. Barriers have no measured values. The nearest checks against measurements follow, for r²SCAN+rVV10. The steepest slope of a uniform reversal's energy against its polarisation, in stress-free cells, against alloy films' coercive fields: 4.0 times as large on 9 values (mark 50%). This missed our marks. In clamped AlScN it's 6 times. Films switch by nuclei and moving walls. That slope's relative changes, against those of coercive fields: the changes are 39% off; 12 of 14 go the right way. This met our marks."], "members": [{"member": "Ti", "r²SCAN+rVV10": 89.2, "r²SCAN": 84.7, "PBEsol": 85.9, "LDA": 89.9, "HSE06": 84.1}, {"member": "Zr", "r²SCAN+rVV10": 79.9, "r²SCAN": 76.3, "PBEsol": 76.3, "LDA": 79.8, "HSE06": 75.2}, {"member": "Hf", "r²SCAN+rVV10": 80.6, "r²SCAN": 77.0, "PBEsol": 77.1, "LDA": 80.6, "HSE06": 76.2}, {"member": "Si", "r²SCAN+rVV10": 88.1, "r²SCAN": 86.8, "PBEsol": 84.0, "LDA": 85.7, "HSE06": 88.2}], "agreement": {"margin": 2.0, "all methods": {"on_each_member's_sign": {"agree": 4, "disagree": 0}, "on_each_pair's_order": {"agree": 4, "disagree": 1, "too_close_to_tell": 1}}, "r²SCAN against r²SCAN+rVV10": {"on_each_member's_sign": {"agree": 4, "disagree": 0}, "on_each_pair's_order": {"agree": 4, "disagree": 0, "too_close_to_tell": 2}, "mean_difference": -3.25, "mean_absolute_difference_as_percent_of_the_mean_size": 3.8, "mean_absolute_difference_in_changes_between_members_as_percent_of_their_mean_size": 27.1}, "PBEsol against r²SCAN+rVV10": {"on_each_member's_sign": {"agree": 4, "disagree": 0}, "on_each_pair's_order": {"agree": 4, "disagree": 0, "too_close_to_tell": 2}, "mean_difference": -3.62, "mean_absolute_difference_as_percent_of_the_mean_size": 4.3, "mean_absolute_difference_in_changes_between_members_as_percent_of_their_mean_size": 7.1}, "LDA against r²SCAN+rVV10": {"on_each_member's_sign": {"agree": 4, "disagree": 0}, "on_each_pair's_order": {"agree": 4, "disagree": 0, "too_close_to_tell": 2}, "mean_difference": -0.45, "mean_absolute_difference_as_percent_of_the_mean_size": 0.9, "mean_absolute_difference_in_changes_between_members_as_percent_of_their_mean_size": 26.6}, "HSE06 against r²SCAN+rVV10": {"on_each_member's_sign": {"agree": 4, "disagree": 0}, "on_each_pair's_order": {"agree": 4, "disagree": 0, "too_close_to_tell": 2}, "mean_difference": -3.52, "mean_absolute_difference_as_percent_of_the_mean_size": 4.2, "mean_absolute_difference_in_changes_between_members_as_percent_of_their_mean_size": 44.9}}}, {"quantity": "the polarisation that reverses by the layered hexagonal structure, in μC/cm²", "methods_and_checks": ["DFT, from structures that the learned potential PET-MAD proposed. Each semilocal functional has its own relaxations, and any other method is a single point on those of r²SCAN+rVV10. A film is a bulk cell, strained from its own composition's stress-free wurtzite phase. The nearest checks against measurements follow, for r²SCAN+rVV10. The polarisation, against the remanent one of AlScN, AlBN, AlYN, AlGdN, GaScN and ZnMgO films: 7% off on 15 values (mark 10%); the changes are 37% off; 6 of 6 go the right way. This met our marks."], "members": [{"member": "Ti", "r²SCAN+rVV10": 136.8, "r²SCAN": 136.5, "PBEsol": 136.0, "LDA": 138.1}, {"member": "Zr", "r²SCAN+rVV10": 133.0, "r²SCAN": 132.7, "PBEsol": 132.2, "LDA": 134.2}, {"member": "Hf", "r²SCAN+rVV10": 133.4, "r²SCAN": 133.0, "PBEsol": 132.6, "LDA": 134.7}, {"member": "Si", "r²SCAN+rVV10": 142.3, "r²SCAN": 141.9, "PBEsol": 141.4, "LDA": 143.8}], "agreement": {"margin": 0.3, "all methods": {"on_each_member's_sign": {"agree": 4, "disagree": 0}, "on_each_pair's_order": {"agree": 5, "disagree": 0, "too_close_to_tell": 1}}, "r²SCAN against r²SCAN+rVV10": {"on_each_member's_sign": {"agree": 4, "disagree": 0}, "on_each_pair's_order": {"agree": 5, "disagree": 0, "too_close_to_tell": 1}, "mean_difference": -0.35, "mean_absolute_difference_as_percent_of_the_mean_size": 0.3, "mean_absolute_difference_in_changes_between_members_as_percent_of_their_mean_size": 1.3}, "PBEsol against r²SCAN+rVV10": {"on_each_member's_sign": {"agree": 4, "disagree": 0}, "on_each_pair's_order": {"agree": 6, "disagree": 0}, "mean_difference": -0.825, "mean_absolute_difference_as_percent_of_the_mean_size": 0.6, "mean_absolute_difference_in_changes_between_members_as_percent_of_their_mean_size": 1.0}, "LDA against r²SCAN+rVV10": {"on_each_member's_sign": {"agree": 4, "disagree": 0}, "on_each_pair's_order": {"agree": 6, "disagree": 0}, "mean_difference": 1.32, "mean_absolute_difference_as_percent_of_the_mean_size": 1.0, "mean_absolute_difference_in_changes_between_members_as_percent_of_their_mean_size": 2.9}}}]}